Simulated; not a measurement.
{"formula": "YAlTe2", "space_group": "Pm", "property": "electric field gradients and quadrupole couplings", "method": {"name": "r²SCAN+rVV10", "program": "dft", "known_error": "In our tests on 74 crystals, 83 quadrupole couplings of various elements lay typically 10% from the measured ones, and within 25% four times in five, though small ones can be far off."}, "notes": ["The gradients are for atoms at rest. Vzz is the tensor's principal value of largest size. A coupling is the size of eQVzz/h, for the isotope's tabulated quadrupole moment Q (Stone, IAEA, INDC(NDS)-0833, 2021). A site's number counts its element's sites in the structure's order.", "Spin–orbit coupling is left out, which can move the gradients at and beside Te. In our tests it moved some heavy elements' by next to nothing, and Bi's in Bi₂Se₃ by over half."], "caution": "Some of these results are doubtful; see the notes after them.", "values": {"sites": {"Y": {"Vzz_1e21_V_per_m2": 2.44, "asymmetry": 0.84}, "Al": {"Vzz_1e21_V_per_m2": -3.16, "asymmetry": 0.4, "Vzz_axis": "at 18° to its shortest bond (to Te)", "isotope": "27Al", "quadrupole_coupling_size_MHz": 11.2, "highest_NQR_line_MHz": 3.26}, "Te1": {"Vzz_1e21_V_per_m2": -14.1, "asymmetry": 0.93}, "Te2": {"Vzz_1e21_V_per_m2": 13.6, "asymmetry": 0.13}}}, "structure": {"cell": {"a": 4.261, "b": 4.252, "c": 6.21, "beta": 109.81}, "sites": [["Y", "1a", 0, 0, 0], ["Al", "1b", 0.2663, 0.5, 0.384], ["Te", "1a", 0.715, 0, 0.4076], ["Te", "1b", 0.4199, 0.5, 0.8376]], "relaxed_in": "r²SCAN+rVV10", "starting_structure": "a calculated one from the Alexandria database"}, "ground_state": {"method": "r²SCAN+rVV10", "program": "dft", "energy_above_hull_meV_per_atom": 85, "magnetic_order": "none"}, "notes_on_the_results": {"notes": ["By Löwdin's projections, Al's p orbital along the axis of Vzz holds 0.76 electrons, and the two across it 0.57 each on average. These counts move charge from anions to cations, so they compare only between sites with like neighbours, and to about 0.03 electron. In our tests an imbalance of under 0.2 electron followed the gradient poorly.", "Where the asymmetry is near 1, Vzz's sign and axis say little.", "The remaining notes are on the crystal's structure and ground state.", "In r²SCAN+rVV10, a gap as narrow as this crystal's is often half the real one, or less."]}, "run_times": {"this_property": ["r²SCAN+rVV10 single point with electric field gradients (4 atoms, 350 k-points): 13 s on 4 vCPUs (AMD EPYC).", "r²SCAN+rVV10 single point (4 atoms, 350 k-points): 18 s on 4 vCPUs (AMD EPYC).", "Together these used 2.1 vCPU-minutes."]}}